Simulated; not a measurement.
{"formula": "SrMn2C2", "space_group": "I4/mmm", "property": "plasma frequency and Fermi velocity", "method": {"name": "r²SCAN", "program": "The DFT code and BoltzTraP2 26.3.1", "known_error": "In our tests on 28 metals, its plasma frequencies missed the measured ones by 13% in the median and were mostly too high, most of all in the magnets Fe and FeSn, at 1.7 and 2.6 times the measured."}, "notes": ["BoltzTraP2 interpolated the bands from 371 irreducible k-points. The sums over the Fermi surface are at 300 K, without spin–orbit coupling. The plasma frequency is Drude's, unscreened. All electrons are taken to have one mean free path λ, which isn't calculated. Correlations that make electrons heavier are left out.", "These are the figures of the magnetic order that is given, and can change much with that order.", "The remaining notes are on the crystal's structure and ground state.", "r²SCAN can give a metal moments that are too large, or that the real one lacks, and can choose the wrong order."], "structure": {"cell": {"a": 3.473, "c": 11.144}, "sites": [["Sr", "2a", 0, 0, 0], ["Mn", "4d", 0, 0.5, 0.25], ["C", "4e", 0, 0, 0.337]], "relaxed_in": "r²SCAN", "starting_structure": "a calculated one from the Alexandria database"}, "values": {"plasma_frequency_eV": 3.41, "rms_fermi_velocity_1e5_m_per_s": 4.84, "resistivity_times_mean_free_path_1e-16_ohm_m2": 20.7, "lowest_plasma_frequency_eV": 1.11, "highest_plasma_frequency_eV": 4.1, "resistivity_times_mean_free_path_along_best_axis_1e-16_ohm_m2": 14.4, "resistivity_times_mean_free_path_along_worst_axis_1e-16_ohm_m2": 188}, "ground_state": {"method": "r²SCAN", "program": "dft", "energy_above_hull_meV_per_atom": 46, "magnetic_order": "antiferromagnetic"}, "notes_on_the_results": {"notes": ["The plasma frequency is 4.10 eV in the ab plane and 1.11 along c, with a root mean square of 3.41. On their own k-mesh, these sums have 0.26 states per eV and atom at the Fermi level.", "The resistivity times λ is 14.4 × 10⁻¹⁶ Ω m² in the ab plane and 188 along c, with a harmonic mean of 20.7."]}, "run_times": {"this_property": ["r²SCAN single point with band energies, 5 runs (10 atoms, 600 k-points, spin-polarised): from 12 s (bands at 72 k-points) to 22 s (bands at 320 k-points) on 16 vCPUs (AMD EPYC), summing to 86 s.", "BoltzTraP2, band interpolation and Boltzmann transport, 3 runs (10 atoms, 14 bands): from 6 s (72 irreducible k-points) to 7 s (371 irreducible k-points) on 4 vCPUs (AMD EPYC), summing to 19 s.", "Together these used 24 vCPU-minutes."]}}